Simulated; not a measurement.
{"formula": "CaGaF6", "space_group": "Fm-3m", "property": "magnetocrystalline anisotropy and orbital moments", "method": {"name": "r²SCAN with spin–orbit coupling, by second variation with a local stand-in for r²SCAN's exchange–correlation kernel in the spins' response", "program": "dft", "known_error": "On 20 ferromagnetic metals in our tests, given their measured structures and orders, it had the measured easy direction for 15 and the anisotropy constant within a factor of two for 10, but another order can reverse its sign."}, "notes": ["These values belong to the calculated collinear order, which may well not be the real one, and another order would have others.", "The finest k-mesh has 343 points, with 86 empty bands and a smearing of 0.1 eV.", "By its cubic symmetry the crystal has no anisotropy of second order.", "The remaining notes are on the crystal's structure and ground state.", "r²SCAN can give a metal moments that are too large, or that the real one lacks, and can choose the wrong order."], "caution": "The crystal's structure or ground state is in some doubt; see the notes after the results.", "structure": {"cell": {"a": 8.245}, "sites": [["Ca", "4a", 0, 0, 0], ["Ga", "4b", 0.5, 0.5, 0.5], ["F", "24e", 0.2722, 0, 0]], "relaxed_in": "r²SCAN", "starting_structure": "a calculated one from the Alexandria database"}, "values": {"anisotropy_constant_MJ_per_m3": null}, "ground_state": {"method": "r²SCAN", "program": "dft", "energy_above_hull_meV_per_atom": 155, "magnetic_order": "ferromagnetic", "kind_of_order_is_decided_in_this_method": false}, "notes_on_the_results": {"notes": ["None of the figures below is given as a value, since it is an oxide or a halide that comes out as a metal, which is often false and then spoils the anisotropy.", "Spin–orbit coupling is added to the collinear state by second variation. In r²SCAN the spin moments within atomic spheres are F 0.16 μB. The net spin moment gives μ₀M = 0.08 T.", "Orbital moments within atomic spheres, in second variation, with the spins along a, and positive where parallel to the atom's spin: F 0.006 μB.", "The remaining notes are on the crystal's structure and ground state.", "The magnetic order is undecided, since the lowest states are too close to rank with confidence.", "The crystal's carriers and moments are those of holes in its anions' p bands. A functional without exact exchange spreads such holes too far, and so can a hybrid on the same symmetric structure. A real crystal would probably trap them, on single anions or in bonds between two, and not be a magnetic metal."]}, "run_times": {"this_property": ["r²SCAN single point with force-theorem magnetic anisotropy (8 atoms, 7×7×7 k-mesh, spin-polarised): 26 s on 4 vCPUs (AMD EPYC)."]}}